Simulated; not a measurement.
{"formula": "Ca4IrBi", "space_group": "C2/c", "property": "relaxed structure and formation energy", "method": {"name": "r²SCAN", "program": "dft", "known_error": "On alloys and other crystals with few anions or none in our tests, it missed measured formation enthalpies by 0.05 eV per atom and volumes by 1.5% on average. Its competing phases and elements may have used any of our builds. Put on one zero, their energies agreed within 0.13 meV per atom in nine of ten, but about one magnetic run in fifty ended in another state."}, "notes": ["A learned potential took the relaxation's first steps, and DFT finished it. No distortion of lower symmetry was looked for, except any that an order of spins or orbitals brings, so the crystal may be unstable against one.", "The values with spin–orbit coupling rest on a further run, with no atom moved and the spins started along c. All the others leave it out. In our tests on four compounds of Pb, formation energies lay 0.12 eV per atom below measured enthalpies on average without the coupling, and 0.03 below with it.", "The hull is built from a list of measured and predicted phases of these elements, in the same method. Most of those were relaxed by a learned potential and then loosely by DFT, which in a few left the potential's cell as it was.", "In our tests the cohesive energies of 22 transition metals missed by 0.4 eV per atom on average, and a compound carries its elements' errors in proportion.", "Without spin–orbit coupling, which lowers free atoms of Tl, Pb, Bi and Po, the cohesive energy is too high.", "The states at the Fermi level are averaged over about 0.1 eV.", "A label such as Ca1 counts that element's sites, in the structure's order.", "The formation energy is relative to fcc Ca, fcc Ir and rhombohedral Bi.", "Our list of phases has no other structure of this formula, so none was compared."], "caution": "Some of these results are doubtful; see the notes after them.", "values": {"formation_energy_eV_per_atom": -0.624, "energy_above_hull_meV_per_atom": 36, "cohesive_energy_eV_per_atom": 3.58, "band_gap_eV": 0.0, "states_at_fermi_level_per_eV_per_atom": 0.41, "unenhanced_sommerfeld_coefficient_mJ_per_K2_per_mol_of_atoms": 0.96, "density_g_per_cm3": 5.05, "volume_Å3_per_atom": 30.77, "magnetic_order": "ferromagnetic", "kind_of_order_is_decided_in_this_method": false, "net_moment_μB_per_formula_unit": 0.2, "formation_energy_with_spin_orbit_eV_per_atom": -0.603, "band_gap_with_spin_orbit_eV": 0.0, "states_at_fermi_level_with_spin_orbit_per_eV_per_atom": 0.43, "dimensions_of_bonding": 3, "is_polar": false, "nearest_neighbours_Å": {"Ca–Ir": 2.9, "Ca–Bi": 3.31}, "neighbours": {"Ca1": "2 Ir at 2.96 Å (65° apart), 2 Bi at 3.31 and 3.34 Å and 6 Ca at 3.46 to 3.75 Å", "Ca2": "2 Ir at 2.90 and 2.95 Å (65° apart), 2 Bi at 3.37 and 3.38 Å and 6 Ca at 3.46 to 3.75 Å", "Ir": "8 Ca (2 at 2.90, 2 at 2.95 and 4 at 2.96 Å) and 2 Ir at 3.16 Å", "Bi": "8 Ca at 3.31 to 3.38 Å"}, "lowest_mixture_of_other_formulas": [{"formula": "Ca5Ir2", "space_group": "C2/c", "share_of_atoms": 0.535, "formation_energy_eV_per_atom": -0.347, "structure_is_from": "Alexandria"}, {"formula": "Ca5Bi3", "space_group": "Pnma", "share_of_atoms": 0.444, "formation_energy_eV_per_atom": -1.042, "structure_is_from": "the Materials Project"}, {"formula": "CaIr2", "space_group": "P6_3/mmc", "share_of_atoms": 0.021, "formation_energy_eV_per_atom": -0.545, "structure_is_by_analogy": true}], "energy_above_that_mixture_meV_per_atom": 36}, "structure": {"cell": {"a": 9.386, "b": 14.015, "c": 6.319, "beta": 117.31}, "sites": [["Ca", "8f", 0.1122, 0.1655, 0.0735], ["Ca", "8f", 0.2237, 0.4386, 0.317], ["Ir", "4e", 0, 0.0009, 0.25], ["Bi", "4e", 0, 0.6348, 0.25]], "relaxed_in": "r²SCAN", "before_relaxation": {"source": "a calculated one from the Alexandria database", "space_group": "C2/c", "cell": {"a": 9.359, "b": 14.092, "c": 6.277, "beta": 115.41}, "sites": [["Ca", "8f", 0.1114, 0.1646, 0.0688], ["Ca", "8f", 0.2237, 0.437, 0.3272], ["Ir", "4e", 0, 0.0009, 0.25], ["Bi", "4e", 0, 0.6358, 0.25]]}}, "notes_on_the_results": {"notes": ["The magnetic order is undecided, since a rougher run with opposed spins, which are slight within the atomic spheres, ended near or below parallel spins and wasn't followed up. DFT often gives a metal weak moments that the real one lacks, so this one's may not be real."]}, "run_times": {"relaxation_and_ground_state": ["The learned potential PET-MAD, first guess at the structure, which DFT may not use (12 atoms): 11 s on 4 vCPUs (AMD EPYC).", "r²SCAN single point, 2 runs (12 atoms): 15 s (90 k-points, light settings) and 29 s (24 k-points, spin-polarised) on 4 vCPUs (AMD EPYC).", "r²SCAN single point, 10 runs (12 atoms): from 10 s (90 k-points, spin-polarised, light settings) to 1.7 min (288 k-points, spin-polarised) on 16 vCPUs (AMD EPYC), summing to 5.5 min.", "r²SCAN relaxation, 2 runs (12 atoms): 15 s (105 k-points, 5 steps) and 79 s (288 k-points, spin-polarised, 4 steps) on 16 vCPUs (AMD EPYC).", "r²SCAN single point with band energies (12 atoms, 288 k-points, bands at 188 k-points, spin-polarised): 68 s on 16 vCPUs (AMD EPYC).", "r²SCAN single point with density of states (12 atoms, 48 k-points, 384-point k-mesh for the density of states, spin-polarised): 36 s on 16 vCPUs (AMD EPYC).", "r²SCAN+SOC single point with density of states (12 atoms, 48 k-points, 384-point k-mesh for the density of states): 1.8 min on 16 vCPUs (AMD EPYC).", "Together these used 2.9 vCPU-hours."]}}